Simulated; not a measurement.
{"formula": "Rb2KYF6", "space_group": "Fm-3m", "property": "lattice thermal conductivity", "of": {"temperature_K": 300}, "method": {"name": "harmonic phonons by finite displacements in r²SCAN", "program": "Our DFT code for the forces and phonopy 4.13 for the interpolation, with our own scripts for the force constants and sums", "known_error": "In our tests of r²SCAN, 11 of 136 crystals with a measured structure had an imaginary mode, and in 7 crystals whose lowest mode was at 20i to 73i cm⁻¹, VASP's lay within 9 cm⁻¹ of it."}, "notes": ["The remaining notes are on the crystal's structure and ground state.", "The gap of a halide in r²SCAN is typically 25 to 35% too narrow, by our tests."], "caution": "Some of these results are doubtful; see the notes after them.", "values": {"conductivity_W_per_m_K": null}, "structure": {"cell": {"a": 9.317}, "sites": [["Rb", "8c", 0.25, 0.25, 0.25], ["K", "4a", 0, 0, 0], ["Y", "4b", 0.5, 0.5, 0.5], ["F", "24e", 0.2685, 0, 0]], "relaxed_in": "r²SCAN", "starting_structure": "a calculated one from the Materials Cloud three-dimensional crystals database, as copied in the data set Massive Atomic Diversity"}, "ground_state": {"method": "r²SCAN", "program": "our DFT code", "energy_above_hull_meV_per_atom": 37, "magnetic_order": "none"}, "notes_on_the_results": {"notes": ["No conductivity was calculated, since the Boltzmann equation needs every phonon to be real.", "There are imaginary modes at 8 of the 8 wavevectors that were calculated. The lowest calculated mode is 92i cm⁻¹ at Γ. It has 100% of its kinetic energy on F. F moves furthest. So the crystal would distort at 0 K, unless zero-point motion prevents it. Heat can make such a structure stable, which harmonic phonons can't show.", "The remaining notes are on the crystal's structure and ground state.", "Another structure of this formula, one from the Materials Project in space group P2_1/c, lies 31 meV per atom below the crystal."]}, "run_times": {"this_property": ["Our DFT code, r²SCAN single point, 13 runs: from 8 s (10 atoms, 4×4×4 k-mesh) to 33 s (20 atoms, 32 k-points) on 4 vCPUs (Intel Xeon), summing to 5.5 min.", "Our DFT code, r²SCAN single point, 25 runs (40 atoms, 16 k-points): 7 to 35 s each on 16 vCPUs, summing to 9.2 min.", "Our DFT code, r²SCAN DFPT permittivity and Born charges with their ground state (10 atoms, 4×4×4 k-mesh, further k-points of its own for the field's response): 15 s on 4 vCPUs (Intel Xeon).", "phonopy, phonon spectrum and thermal properties from given force constants (10 atoms): 3 s on 4 vCPUs (AMD EPYC).", "phonopy, phonon density of states from given force constants (10 atoms): 4 s on 4 vCPUs (AMD EPYC).", "Together these used 2.8 vCPU-hours."]}}